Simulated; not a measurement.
{"formula": "La2SeF4", "space_group": "R-3m", "property": "Bader charges", "method": {"name": "r²SCAN, with Bader's analysis of the density", "program": "our DFT code", "known_error": "In our tests on over 100 crystals, our DFT code's and VASP's mean charges of an element differed by 0.01 e in the median, and by about 0.3 e at most, in perchlorates, where our DFT code's match a calculation with all the electrons."}, "notes": ["A Bader charge is not an oxidation state: in a salt it's usually smaller, and in an alloy it also counts how the atoms share the space.", "Our own script averages the atoms' charges, and gives any maximum of the density on a bond between two like atoms of a non-metal or metalloid to those atoms.", "The remaining notes are on the crystal's structure and ground state.", "The gap of a halide in r²SCAN is typically 25 to 35% too narrow, by our tests."], "values": {"mean_charges_e": {"La": 2.25, "Se": -1.28, "F": -0.81}, "mean_basin_volumes_Å3": {"La": 18.2, "Se": 32.8, "F": 12.2}}, "structure": {"cell": {"a": 4.186, "c": 23.311}, "sites": [["La", "6c", 0, 0, 0.2429], ["Se", "3a", 0, 0, 0], ["F", "6c", 0, 0, 0.1389], ["F", "6c", 0, 0, 0.4317]], "relaxed_in": "r²SCAN", "starting_structure": "a calculated one, made by putting other elements into a structure from the Materials Project or the Crystallography Open Database and relaxing it with the learned potential PET-OMat"}, "ground_state": {"method": "r²SCAN", "program": "our DFT code", "energy_above_hull_meV_per_atom": 0, "magnetic_order": "none"}, "run_times": {"this_property": ["Our DFT code, r²SCAN single point with Bader charges (7 atoms, 392 k-points): 9 s on 4 vCPUs (AMD EPYC)."]}}